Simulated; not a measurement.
{"formula": "GdMoO4Cl", "space_group": "C2/m", "property": "altermagnetism and spin splitting", "method": {"name": "r²SCAN", "program": "dft", "known_error": "Its classing of a given order agreed with a second analysis for all 137 antiferromagnets in our tests, so it is as sure as the calculated order and structure."}, "notes": ["These values belong to the calculated collinear order, which may well not be the real one, and another order would have others.", "The remaining notes are on the crystal's structure and ground state.", "In a wide-gap oxide of Ti, V, Nb, Ta, Mo or W, the gap in r²SCAN is typically 0 to 15% below the measured edge of absorption, by our tests.", "r²SCAN can choose the wrong magnetic order, or give one to a crystal that really has none."], "caution": "The crystal's structure or ground state is in some doubt; see the notes after the results.", "values": {"is_altermagnet": false, "largest_spin_moment_within_a_sphere_μB": 6.88}, "structure": {"cell": {"a": 10.321, "b": 7.327, "c": 6.891, "beta": 107.05}, "sites": [["Gd", "4i", 0.2225, 0, 0.113], ["Mo", "4i", 0.3627, 0, 0.7324], ["O", "4i", 0.2951, 0, 0.4693], ["O", "4i", 0.4602, 0, 0.203], ["O", "8j", 0.1978, 0.3124, 0.1526], ["Cl", "4i", 0.0105, 0, 0.7632]], "relaxed_in": "r²SCAN", "starting_structure": "a calculated one from the Materials Project"}, "ground_state": {"method": "r²SCAN", "program": "dft", "energy_above_hull_meV_per_atom": 0, "magnetic_order": "antiferromagnetic", "kind_of_order_is_decided_in_this_method": false}, "notes_on_the_results": {"notes": ["In the calculated order, spins are opposed in all of the Gd–Gd pairs at 4.09 Å and in all at 4.39 Å. The real crystal's pattern can be another.", "It isn't an altermagnet, since an inversion takes one spin's atoms to the other's, which makes the two spins' bands the same at every k-point. None of the orders that were searched is one.", "The remaining notes are on the crystal's structure and ground state.", "The magnetic order is undecided, since the lowest states are too close to rank with confidence.", "The gap depends on the order: in r²SCAN and on the same k-points, another state, with a net moment of 7.0 μB per formula unit, has a gap that is 0.07 eV narrower."]}}